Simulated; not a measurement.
{"formula": "LaNbO4", "space_group": "C2/c", "property": "core-level binding energy in X-ray photoemission", "of": {"line": "O 1s"}, "method": {"name": "HSE06 without the valence electrons' spin–orbit coupling, with a core electron taken out of one atom in a supercell of 72 atoms, and the valence electrons relaxed (ΔSCF)", "program": "dft", "known_error": "In our tests without moments, this calculation in HSE06 missed 25 measured lines of B to Ti by 0.45 eV on average, mostly on the low side."}, "notes": ["The hole leaves the supercell charged. The DFT code adds 0.47 eV for its periodic images, with the electrons' permittivity of 4.2 to 4.6 that it gives in r²SCAN.", "Counted from the valence band's top, an energy tells as much of that top as of the atom's charge, and a spectrum that is counted from the Fermi level would lie higher.", "The sites of O are numbered as the structure lists them, and a value without a site is the mean over its atoms.", "The energies are the calculation's own, with no measured line to set their scale. In the supercell, the DFT code's search for a lower state of the electrons was off. Satellites, vibrations and surfaces are left out.", "The remaining notes are on the crystal's structure and ground state.", "In a wide-gap oxide of Ti, V, Nb, Ta, Mo or W, the gap in r²SCAN is typically 0 to 15% below the measured edge of absorption, by our tests."], "values": {"binding_energy_from_the_valence_band_top_eV": 526.28, "binding_energy_from_the_valence_band_top_by_site_eV": {"O1": 526.29, "O2": 526.27}, "counted_from": "the valence band's top"}, "structure": {"cell": {"a": 7.4, "b": 11.562, "c": 5.24, "beta": 131.51}, "sites": [["La", "4e", 0, 0.1287, 0.25], ["Nb", "4e", 0, 0.6069, 0.25], ["O", "8f", 0.1496, 0.2949, 0.6601], ["O", "8f", 0.2385, 0.4665, 0.1791]], "relaxed_in": "r²SCAN", "starting_structure": "a measured one from the Crystallography Open Database"}, "ground_state": {"method": "r²SCAN", "program": "dft", "energy_above_hull_meV_per_atom": 0, "magnetic_order": "none"}, "notes_on_the_results": {"notes": ["The same calculation in plain r²SCAN gives a mean of 527.66 eV. Part of that difference is the core's own, and alike in all of the element's crystals."]}, "run_times": {"this_property": ["HSE06 single point (12 atoms, 36 k-points): 27 s on 16 vCPUs (AMD EPYC).", "r²SCAN DFPT permittivity and Born charges with their ground state (12 atoms, 60 k-points, 96-point k-mesh for the field's response in a reduced basis): 73 s on 16 vCPUs (AMD EPYC).", "pydefect, image-charge correction: 2 s on 4 vCPUs (AMD EPYC).", "HSE06 ΔSCF core-level binding energy from a ground state and a spin-polarised core-hole run, 2 runs (72 atoms, 6 k-points): 22 to 24 min each on 32 vCPUs (AMD EPYC).", "r²SCAN single point (12 atoms, 36 k-points): 3 s on 4 vCPUs (AMD EPYC).", "r²SCAN ΔSCF core-level binding energy from a ground state and a spin-polarised core-hole run, 2 runs (72 atoms, 6 k-points): 1.9 to 2.1 min each on 16 vCPUs (Intel Xeon).", "Together these used 26 vCPU-hours."]}}